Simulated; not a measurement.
{"formula": "RbMo2O2F9", "space_group": "P2/c", "property": "electric field gradients and quadrupole couplings", "method": {"name": "r²SCAN+rVV10", "program": "dft", "known_error": "In our tests on 74 crystals, 83 quadrupole couplings of various elements lay typically 10% from the measured ones, and within 25% four times in five, though small ones can be far off."}, "notes": ["The gradients are for atoms at rest. Vzz is the tensor's principal value of largest size. A coupling is the size of eQVzz/h, for the isotope's tabulated quadrupole moment Q (Stone, IAEA, INDC(NDS)-0833, 2021). A site's number counts its element's sites in the structure's order.", "The remaining notes are on the crystal's structure and ground state.", "In a wide-gap oxide of Ti, V, Nb, Ta, Mo or W, the gap in r²SCAN+rVV10 is typically 0 to 15% below the measured edge of absorption, by our tests."], "caution": "Some of these results are doubtful; see the notes after them.", "structure": {"cell": {"a": 5.57, "b": 5.108, "c": 14.696, "beta": 106.13}, "sites": [["Rb", "2e", 0, 0.1635, 0.25], ["Mo", "4g", 0.358, 0.2568, 0.6069], ["O", "4g", 0.2466, 0.3821, 0.4993], ["F", "2f", 0.5, 0.9017, 0.25], ["F", "4g", 0.11, 0.369, 0.6618], ["F", "4g", 0.1956, 0.0661, 0.0892], ["F", "4g", 0.3571, 0.0903, 0.9068], ["F", "4g", 0.444, 0.4627, 0.3361]], "relaxed_in": "r²SCAN+rVV10", "starting_structure": "a guess, made by putting other elements into another crystal's structure, and relaxing or resizing it with learned potentials"}, "values": {"sites": {"Rb": {"Vzz_1e21_V_per_m2": -0.77, "asymmetry": 0.06, "Vzz_axis": "at 88° to its shortest bond (to F)", "isotope": "87Rb", "quadrupole_coupling_size_MHz": 2.49, "highest_NQR_line_MHz": 1.24}, "Mo": {"Vzz_1e21_V_per_m2": -1.4, "asymmetry": 0.94, "isotope": "95Mo", "quadrupole_coupling_size_MHz": 0.746, "highest_NQR_line_MHz": 0.199}, "O": {"Vzz_1e21_V_per_m2": -4.71, "asymmetry": 0.08, "isotope": "17O", "quadrupole_coupling_size_MHz": 2.92, "highest_NQR_line_MHz": 0.875}, "F1": {"Vzz_1e21_V_per_m2": 7.37, "asymmetry": 0.18}, "F2": {"Vzz_1e21_V_per_m2": 7.42, "asymmetry": 0.61}, "F3": {"Vzz_1e21_V_per_m2": 6.88, "asymmetry": 0.59}, "F4": {"Vzz_1e21_V_per_m2": 6.99, "asymmetry": 0.53}, "F5": {"Vzz_1e21_V_per_m2": 7.16, "asymmetry": 0.72}}}, "ground_state": {"method": "r²SCAN+rVV10", "program": "dft", "energy_above_hull_meV_per_atom": 0, "magnetic_order": "none"}, "notes_on_the_results": {"notes": ["Where the asymmetry is near 1, Vzz's sign and axis say little."]}, "run_times": {"this_property": ["r²SCAN+rVV10 single point with electric field gradients (28 atoms, 100 k-points): 20 s on 16 vCPUs (Intel Xeon)."]}}